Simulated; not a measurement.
{"material": "amorphous As₁₀Te₉₀", "family": "selector and phase-change alloys", "design": {"base": "Te", "second": "As", "second_percent": 10, "third": null, "third_percent": 0, "fourth": null, "fourth_percent": 0}, "nominal_atomic_percent": {"As": 10.0, "Te": 90.0}, "method": "One cell of this glass. A learned potential (a NEP) made a melt of about 100 atoms at 1400 K. The DFT code then cooled it on r²SCAN+rVV10's own forces, from 1200 to 300 K at 14 K/ps under 0.3 GPa, at Γ, with large-core PAW datasets, a cutoff of 300 eV, a smearing of 0.15 eV, steps of 12 fs and a loose convergence of the electrons. It then relaxed the atoms and the volume at 0 K, with its usual datasets. One cell's values scatter about the glass's. The load was chosen to bring six trial glasses near their measured densities when a learned potential cooled them. So fast a quench leaves more disorder than a real glass has, and the composition may really crystallise or unmix. The DFT code calculated the cells in r²SCAN+rVV10 at Γ, without spin. A cell counts as relaxed if no force is over 0.15 eV/Å. A learned potential proposes how the ions follow a strain or a field, and directions in which it slides are pinned. That can leave one cell's modulus a fifth too high. The moduli are Voigt's averages, an upper bound. Neighbours are counted within 0.4 Å of the sum of their covalent radii but not across four-membered rings, and their means are over the atoms. The mean bond length averages each kind of bond's median. The formation energy is from the elements' crystals, in the same build and at the same cutoff but on their own k-meshes, with no correction. The electrons' responses are plain r²SCAN's. ε∞ and the Born charges are by perturbation theory, on a shifted 2×2×2 mesh. The spectrum is the DFT code's, of independent electrons on a 2×2×2 mesh, with the empty bands raised by HSE06's shift. Tauc's line is fitted where α is 100,000 to 400,000 per cm. The index is at 1550 nm, from that spectrum alone. The index leaves out the defects' absorption, below the Tauc gap or under 0.25 eV in r²SCAN. A nearly gapless cell's index can be a fifth from the others'. In plain r²SCAN this cell's gap is 0.53 eV at Γ, but 0.28 eV on the spectrum's mesh, so a gap at Γ overstates its band gap.", "check_against_measurements": "None of these values has been checked against measurements.", "atoms_in_the_cell": {"As": 10, "Te": 90}, "density_g_per_cm3": 5.595, "youngs_modulus_gpa": null, "mean_coordination": 2.3, "mean_bond_length_angstrom": 2.78, "formation_energy_ev_per_atom": 0.12, "static_dielectric_constant": 39.636, "refractive_index": 5.078, "tauc_gap_ev": 0.545, "bulk_modulus_gpa": null, "shear_modulus_gpa": null, "electronic_dielectric_constant": 19.553, "hse06_gap_between_levels_at_gamma_ev": 0.811, "failures": [], "structure_relaxed_by_dft": {"cubic_cell_side_angstrom": 15.37, "positions_angstrom": {"As": [[7.696, 4.582, 4.521], [3.513, 8.947, 12.738], [0.692, 4.297, 12.371], [1.888, 5.685, 3.493], [10.892, 10.003, 13.964], [7.372, 3.225, 10.261], [6.062, 12.395, 8.732], [1.02, 2.006, 11.482], [3.408, 12.59, 13.521], [13.736, 14.217, 8.884]], "Te": [[5.685, 7.42, 11.102], [9.332, 4.041, 8.736], [11.505, 7.362, 11.389], [10.913, 0.448, 6.08], [10.565, 7.385, 14.192], [1.773, 3.042, 2.857], [4.271, 15.125, 1.019], [1.539, 8.211, 11.091], [5.692, 3.296, 8.225], [15.291, 6.469, 5.98], [4.15, 6.168, 2.215], [12.03, 3.004, 6.488], [6.644, 4.199, 13.801], [3.382, 1.711, 5.24], [12.69, 12.862, 12.378], [13.033, 9.583, 7.325], [7.125, 7.291, 7.087], [2.799, 8.563, 8.386], [0.521, 4.24, 0.369], [7.752, 11.843, 2.95], [1.294, 13.779, 12.511], [14.372, 14.834, 6.432], [0.569, 10.944, 10.817], [13.467, 10.396, 13.588], [12.221, 2.259, 0.93], [9.019, 2.625, 3.354], [14.913, 5.184, 10.224], [10.163, 12.686, 4.308], [7.282, 0.72, 13.716], [7.221, 8.025, 2.071], [9.632, 6.101, 5.456], [7.442, 9.679, 5.622], [13.141, 6.884, 7.719], [13.251, 12.461, 5.483], [2.171, 5.861, 7.751], [11.039, 14.779, 2.721], [13.528, 1.415, 9.267], [2.877, 14.572, 9.2], [4.938, 2.366, 1.494], [13.379, 7.441, 3.504], [7.774, 9.19, 10.662], [14.861, 2.666, 4.424], [3.317, 2.382, 9.35], [3.239, 8.693, 0.813], [3.804, 3.784, 14.505], [4.471, 11.081, 11.591], [2.461, 0.939, 13.453], [0.994, 9.686, 4.819], [10.693, 10.602, 1.176], [2.427, 14.308, 4.545], [3.684, 9.291, 5.484], [3.03, 5.309, 11.905], [7.459, 13.917, 10.537], [14.75, 7.666, 14.675], [6.452, 6.903, 13.748], [6.81, 12.031, 14.334], [14.146, 12.803, 2.927], [1.864, 10.537, 14.278], [9.231, 1.392, 9.65], [13.914, 13.835, 15.046], [9.239, 7.417, 9.108], [4.1, 11.922, 6.431], [14.633, 1.331, 15.279], [7.11, 0.686, 4.007], [4.465, 10.954, 2.261], [5.29, 14.738, 7.734], [0.3, 8.406, 1.93], [5.224, 15.147, 12.1], [1.559, 11.812, 2.969], [11.943, 9.433, 4.761], [10.438, 1.748, 14.153], [13.329, 5.391, 0.119], [11.549, 11.275, 10.268], [3.853, 5.876, 5.205], [8.714, 12.151, 12.35], [11.182, 13.445, 8.596], [5.503, 13.096, 4.055], [1.578, 11.979, 8.449], [8.223, 11.651, 7.395], [7.658, 14.16, 0.505], [12.366, 4.709, 11.452], [1.66, 15.053, 1.98], [11.141, 13.817, 0.087], [1.303, 2.567, 6.827], [9.697, 4.148, 13.065], [11.684, 4.553, 4.238], [10.02, 7.985, 1.885], [13.835, 1.425, 12.03], [8.161, 0.731, 6.655], [7.75, 5.233, 2.0]]}}, "notes_on_the_results": {"why_null": "Values of youngs_modulus_gpa, bulk_modulus_gpa and shear_modulus_gpa that aren't known to be sound are left out."}, "run_times": ["melt and quench on a learned NEP in LAMMPS, and an anneal on PET-MAD-S 1.6, of which only 4 hot melts are used here, 6 runs (100 atoms): 594 to 821 s each on 4 vCPUs (Intel Xeon).", "r²SCAN+rVV10 dynamics in the DFT code, for one of a quench's four stages, 16 runs (100 atoms): 2,548 to 7,715 s each on 16 vCPUs (AMD EPYC, Intel Xeon).", "r²SCAN+rVV10 relaxation, 4 runs (100 atoms): 181 to 503 s each on 8 vCPUs (Intel Xeon).", "r²SCAN+rVV10 elastic constants in the DFT code, with the ions' moves proposed by the learned potential PET-MAD-S 1.6, 4 runs (100 atoms): 343 to 697 s each on 16 vCPUs (Intel Xeon).", "r²SCAN optical spectrum and HSE06 levels in the DFT code, 4 runs (100 atoms): 229 to 512 s each on 16 vCPUs (Intel Xeon).", "r²SCAN response to a field in the DFT code, 2 runs (100 atoms): 1,510 to 2,255 s each on 16 vCPUs (Intel Xeon).", "r²SCAN+rVV10 force constants in the DFT code, along moves proposed by the learned potential PET-MAD-S 1.6, 2 runs (100 atoms): 185 to 427 s each on 16 vCPUs (AMD EPYC, Intel Xeon)."]}